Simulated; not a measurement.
{"formula": "RhIr2Pt6", "space_group": "Fmmm", "property": "Bader charges", "method": {"name": "r²SCAN, with Bader's analysis of the density", "program": "our DFT code", "known_error": "In our tests on over 100 crystals, our DFT code's and VASP's mean charges of an element differed by 0.01 e in the median, and by about 0.3 e at most, in perchlorates, where our DFT code's match a calculation with all the electrons."}, "notes": ["A Bader charge is not an oxidation state: in a salt it's usually smaller, and in an alloy it also counts how the atoms share the space.", "Our own script averages the atoms' charges, and gives any maximum of the density on a bond between two like atoms of a non-metal or metalloid to those atoms.", "Electrons between the atoms, as in an electride, count as an atom's unless the density has a maximum there.", "The values leave out spin–orbit coupling.", "The remaining notes are on the crystal's structure and ground state.", "The magnetic orders were compared without spin–orbit coupling, which is strong on Rh, and can change which is lowest.", "r²SCAN can give a metal moments that are too large, or that the real one lacks, and can choose the wrong order."], "caution": "The crystal's structure or ground state is in some doubt; see the notes after the results.", "values": {"mean_charges_e": {"Rh": 0.27, "Ir": 0.13, "Pt": -0.09}, "mean_basin_volumes_Å3": {"Rh": 13.1, "Ir": 14.7, "Pt": 15.3}}, "structure": {"cell": {"a": 3.901, "b": 11.794, "c": 11.688}, "sites": [["Rh", "4a", 0, 0, 0], ["Ir", "8i", 0, 0, 0.3319], ["Pt", "8h", 0, 0.3376, 0], ["Pt", "16m", 0, 0.1632, 0.1662]], "relaxed_in": "r²SCAN", "starting_structure": "a calculated one from the Alexandria database"}, "ground_state": {"method": "r²SCAN", "program": "our DFT code", "energy_above_hull_meV_per_atom": 54, "magnetic_order": "ferromagnetic", "kind_of_order_is_decided_in_this_method": false}, "notes_on_the_results": {"notes": ["The remaining notes are on the crystal's structure and ground state.", "The magnetic order is undecided, since the lowest states are too close to rank with confidence."]}, "run_times": {"this_property": ["Our DFT code, r²SCAN single point with Bader charges (9 atoms, 648 k-points, spin-polarised): 64 s on 16 vCPUs (Intel Xeon)."]}}